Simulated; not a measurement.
{"formula": "Ba2YTaO6", "space_group": "Fm-3m", "property": "band gap", "method": {"name": "HSE06, without phonons or spin–orbit coupling, but for the values that name the coupling", "program": "dft", "known_error": "In our tests on 35 oxides of early transition metals to which it gave over 4 eV, HSE06's gap was always wider than the measured one, mostly an edge of absorption, by 1.0 eV on average."}, "notes": ["The change that spin–orbit coupling makes to the gap is from HSE06 made self-consistent with it."], "values": {"band_gap_eV": 4.98, "gap_type": "direct", "valence_top_at": "Γ", "conduction_bottom_at": "Γ", "least_direct_gap_eV": 4.98, "band_gap_with_spin_orbit_eV": 4.92, "least_direct_gap_with_spin_orbit_eV": 4.92}, "measured": ["Measured: band gap 4.6 eV (powder, diffuse reflectance)."], "structure": {"cell": {"a": 8.458}, "sites": [["Ba", "8c", 0.25, 0.25, 0.25], ["Y", "4a", 0, 0, 0], ["Ta", "4b", 0.5, 0.5, 0.5], ["O", "24e", 0.2643, 0, 0]], "relaxed_in": "r²SCAN", "starting_structure": "a calculated one from the Materials Project"}, "ground_state": {"method": "r²SCAN", "program": "dft", "energy_above_hull_meV_per_atom": 0, "band_gap_eV": 4.0, "band_gap_with_spin_orbit_eV": 3.93, "magnetic_order": "none"}, "run_times": {"this_property": ["HSE06 single point, 2 runs (10 atoms): 8 s (3×3×3 k-mesh) and 11 s (4×4×4 k-mesh) on 16 vCPUs.", "HSE06+SOC single point (10 atoms, 3×3×3 k-mesh): 31 s on 16 vCPUs (AMD EPYC).", "Together these used 13 vCPU-minutes."]}}